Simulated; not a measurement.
{"formula": "TlF", "space_group": "Pbcm", "property": "surface energy and band edges", "of": {"face": "(2 0 1)", "termination": "Tl, with F at 0.65 Å beneath it as cut"}, "method": {"name": "r²SCAN+rVV10 on a slab, with HSE06 for the band edges that are marked so", "program": "dft", "known_error": "In our tests on ten faces, ionisation energies were on average 0.4 eV off in HSE06 and 0.8 in r²SCAN, and up to 1.1 and 1.7 too low (MgO), and seven faces' affinities 0.3 and 0.4 eV off on average, and up to 0.9 and 1.2; the surface energy is untested."}, "notes": ["Layers, chains or molecules can stay where the learned potential left them, with forces under the limit, so the outer atoms' moves are unsure.", "The cut isn't flat, but goes round some atoms.", "The cut breaks 9.5 Tl–F (2.43 to 2.66 Å) bonds per nm², for the two new faces together.", "The slab is bare and stoichiometric. A learned potential (PET-OMat) chose its cut and starting positions, from which r²SCAN+rVV10 relaxed it, with its middle held. A reconstruction may have been missed.", "The remaining notes are on the crystal's structure and ground state.", "Without spin–orbit coupling, the gap in r²SCAN+rVV10 of a halide of Tl or Pb is typically about 10% too narrow.", "With spin–orbit coupling a gap in r²SCAN+rVV10 is usually too narrow, so it needn't be nearer the real one than the gap without."], "structure": {"cell": {"a": 6.051, "b": 5.384, "c": 5.022}, "sites": [["Tl", "4d", 0.2384, 0.0132, 0.25], ["F", "4d", 0.3637, 0.5689, 0.25]], "relaxed_in": "r²SCAN+rVV10", "starting_structure": "a measured one from the Crystallography Open Database", "slab": {"atoms": 56, "thickness_A": 18.1, "surface_cell": {"a": 5.38, "b": 11.73, "gamma": 90.0}}}, "values": {"surface_energy_J_per_m2": 0.37, "ionisation_energy_eV": 5.95, "electron_affinity_eV": 2.84, "ionisation_energy_hse06_eV": 6.17, "electron_affinity_hse06_eV": 2.58, "gap_at_face_eV": 3.11, "tensile_surface_stress_averaged_over_directions_N_per_m": 0.1, "outer_atoms_move_out_from_slab_middle_A": {"Tl": -0.06}}, "ground_state": {"method": "r²SCAN+rVV10", "program": "dft", "energy_above_hull_meV_per_atom": 0, "magnetic_order": "none"}, "notes_on_the_results": {"notes": ["The values leave out spin–orbit coupling, which takes the crystal's gap from 3.11 to 2.95 eV, and can move both band edges.", "Another cut of this face gives 0.27 J/m².", "The remaining notes are on the crystal's structure and ground state.", "Its volume ends 6% smaller than in the measured structure from which it began. The calculation leaves out thermal and zero-point expansion."]}, "run_times": {"this_property": ["The learned potential PET-OMat, first guess at the structure, which DFT may not use (8 atoms): 15 s on 4 vCPUs (AMD EPYC).", "The learned potential PET-OMat, screening and relaxations of candidate slabs, 3 runs (at most 128 atoms): from 25 s (1 face) to 2.1 min (12 faces) on 16 vCPUs, summing to 3.4 min.", "r²SCAN+rVV10 relaxation in a fixed cell, 8 runs (cell with vacuum): from 10 s (32 atoms, 12 k-points, 2 steps) to 78 s (40 atoms, 6 k-points, 9 steps) on 16 vCPUs (Intel Xeon), summing to 4.5 min.", "r²SCAN+rVV10 single point, 6 runs: from 7 s (8 atoms, 4×4×4 k-mesh) to 22 s (24 atoms, 16 k-points, cell with vacuum) on 4 vCPUs (Intel Xeon), summing to 72 s.", "r²SCAN+rVV10 single point, 9 runs (cell with vacuum): from 18 s (24 atoms, 16 k-points) to 34 s (40 atoms, 8 k-points) on 16 vCPUs, summing to 3.5 min.", "r²SCAN+rVV10 single point with band energies, 4 runs (cell with vacuum): from 33 s (32 atoms, 16 k-points, bands at 28 k-points) to 2.1 min (56 atoms, 8 k-points, bands at 22 k-points) on 16 vCPUs (Intel Xeon), summing to 5.0 min.", "r²SCAN+rVV10 single point with band energies, 2 runs (8 atoms, bands at 1 k-point): 4 s (54 k-points) and 5 s (36 k-points) on 4 vCPUs (Intel Xeon).", "HSE06 single point with band energies (8 atoms, 36 k-points, bands at 4 k-points): 15 s on 16 vCPUs (AMD EPYC).", "HSE06 single point, 4 runs (cell with vacuum): from 19 s (24 atoms, 6 k-points) to 3.7 min (40 atoms, 6 k-points) on 16 vCPUs (Intel Xeon), summing to 7.0 min.", "Together these used 6.4 vCPU-hours.", "These runs were for 4 cuts of its faces together."]}}